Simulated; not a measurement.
{"property": "binding energies and charge levels of a defect pair", "host": "zinc-blende GaP", "formula": "GaP", "space_group": "F-43m", "defect": "S on a site of P next to an interstitial H", "symbol": "S_P–H_i", "method": "The defects' values and the gaps are calculated by DFT, and not measured. The main ones are the hybrid HSE06's, with r²SCAN's beside them where those were obtained. The program is the DFT code, a plane-wave PAW code, at 420 eV, with one mean-value k-point in each supercell. In every functional the cell is held at r²SCAN's lattice, and the host's sites and the distances between them are r²SCAN's. At each charge r²SCAN relaxed many starts in the small cell (sites, bonds made or broken, spins and random moves), and the best of those in the main cell. HSE06 then relaxed the best few at the charges that might be stable, with further starts where a carrier might settle on one atom. In the main cell the lowest states' energies add r²SCAN's change from that k-point to a 2×2×2 mesh. Charged cells have Kumagai and Oba's correction (Phys. Rev. B 89, 195205), by our own code, with the static permittivity. Band edges are the perfect crystal's in the same functional, a hybrid's from a coarse mesh plus r²SCAN's change to a fine one, and they aren't shifted to the measured gap. As a check of the size, r²SCAN's lowest structures were relaxed again in the large cell. There is no spin–orbit coupling, dispersion term or vibrational energy. Each run's spin is collinear and fixed. Open shells with no net spin were tried only on dangling bonds in a covalent crystal, or where some moments had turned over by themselves. Holes on separate anions were mostly tried only with parallel spins, so their net spin is undecided.", "known_error": "Against 60 measured levels of pairs, most of them in Si and none a deep one in an oxide, this method's HSE06 missed by 0.09 eV on average and by at most 0.42, so close levels or spins may be in the wrong order, and 14 of the 60 came out metastable or at or beyond a band's edge. Against 18 measured binding energies HSE06 missed by 0.21 eV on average and by at most 0.74, nearly always binding too strongly. Other functionals' values weren't checked against measurements. Levels in wide-gap oxides and nitrides are probably less sure, since they move with the share of exact exchange. The large cell moved about 95% of r²SCAN's levels and bindings by 0.09 eV or less, though it tends to move a layered host's further. Searching 61 defects again, with three times the random moves, found a lower state in HSE06 for 5 of them, by 0.2 to 0.5 eV, and at 7 of 183 stable charges.", "definitions": "The two parts are nearest neighbours of their kinds of site, and an interstitial lies beside its partner or on an atom beside it. A binding energy is the separate parts' energy less the pair's, so it's positive where they attract. At a fixed charge the parts share it in the cheapest way that their counted states allow, which may leave a hole (h⁺) or an electron (e⁻) to the crystal. At a given Fermi level each has its own stable charge, and electrons come and go at that level. A neutral defect is the lowest of its neutral state and its charged ones with their carriers given to the crystal, at the band's edge or self-trapped. Each charge has the lowest sites, shape and spin that were found for it, so a level may join states on unlike sites. Levels are thermodynamic. Stable charges, structures and unlabelled values are HSE06's. A level at or just beyond an edge is of a localised state, and may lie inside the real gap, above all where HSE06's is too narrow. Another functional's values are for the same charges, from its own valence band, and may lie outside its own gap. They're left out where no such state was obtained in it, or its lowest isn't counted. A state isn't counted if a carrier has over 30% of its weight spread on the far half of the atoms, so shallow, hydrogen-like levels are missing, and such a donor or acceptor shows as charged across the gap. Nor is one in which the host breaks down at an extreme charge, by joining its anions with more holes than the parts bring or by further atoms leaving their sites, though most that have a milder charge's shape do count, as do most pairs with v_O at +2. Such states weren't searched in full. A state's energy is its cell's less the perfect cell's, with its electrons exchanged at the valence band's top and no reservoir for its atoms. Its nearest atoms are in Å from its middle. An atom's moment is the spin in its share of the cell, which can be a neighbour's dangling bond's. A small v is a vacancy.", "notes_with_values_in_HSE06_unless_they_name_another_method": [], "band_gap_eV": {"HSE06": 2.24, "r2SCAN": 1.84}, "binding_energies": {"at_fixed_charge": [{"reaction": "S_P(+1) + H_i(+1) → S_P–H_i(+2)", "binding_eV": {"HSE06": -0.46, "r2SCAN": -0.45, "r2SCAN_in_the_large_cell": -0.45}}, {"reaction": "S_P(+1) + H_i(-1) → S_P–H_i(0)", "binding_eV": {"HSE06": 0.88, "r2SCAN": 0.88, "r2SCAN_in_the_large_cell": 0.87}}], "by_fermi_level_in_HSE06": [{"fermi_level": "the valence band's top", "reaction": "S_P(+1) + H_i(+1) → S_P–H_i(+2)", "binding_eV": {"HSE06": -0.46}}, {"fermi_level": "mid-gap", "reaction": "S_P(+1) + H_i(+1) + 2 e⁻ → S_P–H_i(0)", "binding_eV": {"HSE06": 0.54}}, {"fermi_level": "the conduction band's bottom", "reaction": "S_P(+1) + H_i(-1) → S_P–H_i(0)", "binding_eV": {"HSE06": 0.88}}], "between_neutral_defects_in_HSE06": {"binding_eV": {"HSE06": 2.16}, "with_their_carriers_in_the_crystal": ["S_P(+1)"]}}, "stable_charges_in_HSE06": [2, 0], "charge_transition_levels": [{"transition": "(+2/0)", "above_valence_band_eV": {"HSE06": 0.62, "r2SCAN": 0.36, "r2SCAN_in_the_large_cell": 0.36}, "below_conduction_band_in_HSE06_eV": 1.62}], "levels_of_metastable_charges_between": [{"transition": "(+2/+1)", "above_valence_band_eV": {"HSE06": 1.13, "r2SCAN": 0.82}, "below_conduction_band_in_HSE06_eV": 1.11}, {"transition": "(+1/0)", "above_valence_band_eV": {"HSE06": 0.11, "r2SCAN": -0.1}, "below_conduction_band_in_HSE06_eV": 2.13}], "parts_alone": {"S_P": {"stable_charges_in_HSE06": [1], "charge_transition_levels": []}, "H_i": {"stable_charges_in_HSE06": [1, -1], "charge_transition_levels": [{"transition": "(+1/-1)", "above_valence_band_eV": {"HSE06": 1.29, "r2SCAN": 1.02, "r2SCAN_in_the_large_cell": 1.03}, "below_conduction_band_in_HSE06_eV": 0.95}], "levels_of_metastable_charges_between": [{"transition": "(+1/0)", "above_valence_band_eV": {"HSE06": 1.62, "r2SCAN": 1.31, "r2SCAN_in_the_large_cell": 1.31}, "below_conduction_band_in_HSE06_eV": 0.61}, {"transition": "(0/-1)", "above_valence_band_eV": {"HSE06": 0.96, "r2SCAN": 0.74, "r2SCAN_in_the_large_cell": 0.74}, "below_conduction_band_in_HSE06_eV": 1.28}]}}, "states": [{"method": "HSE06, with r²SCAN's change to the finer mesh in its energy", "charge": 2, "stable_for_fermi_levels_eV": [0.0, 0.62], "net_spin_μB": 0, "structure": "One S lies on a 4-fold site of P, with 4 Ga at 2.34 to 2.50 Å. One H lies between the sites, with 1 P at 1.42 Å. Those two atoms are 3.03 Å apart. Of the host's other atoms, these have drawn apart: P–Ga from 2.36 to 3.30 Å.", "energy_eV": {"HSE06": -162.496}, "of_which_Kumagai_Oba_correction_eV": 0.435, "nearest_atoms": ["S 1.05 1.06 0.26", "H -1.05 -1.06 -0.26", "P -1.92 -1.91 0.48", "Ga -0.05 -0.04 -1.49", "Ga 2.48 2.49 -1.18", "Ga 2.45 -0.42 1.70", "Ga -0.43 2.46 1.70", "Ga -0.33 -3.17 1.71", "Ga -3.18 -0.32 1.71", "Ga -3.15 -3.15 -1.13", "P 1.08 -1.74 -2.51", "P -1.75 1.10 -2.51"], "next_state_found": {"method": "HSE06, with r²SCAN's change to the finer mesh in its energy", "higher_by_eV": {"HSE06": 0.2}, "net_spin_μB": 0, "structure": "One H lies between the sites, with 1 P at 1.42 Å. One S lies on a 4-fold site of P, with 4 Ga at 2.43 to 2.47 Å and 1 H at 2.69 Å. Those two atoms are 2.69 Å apart."}}, {"method": "HSE06, with r²SCAN's change to the finer mesh in its energy", "charge": 1, "stable_for_fermi_levels_eV": null, "net_spin_μB": 1, "structure": "One S lies on a 4-fold site of P, with 4 Ga at 2.42 to 2.47 Å and 1 H at 2.60 Å. One H lies between the sites, with 1 P at 1.50 Å. Those two atoms are 2.60 Å apart. Its largest moments, in μB, are 0.27 on Ga and 0.19 on H.", "energy_eV": {"HSE06": -161.365}, "of_which_Kumagai_Oba_correction_eV": 0.111}, {"method": "HSE06, with r²SCAN's change to the finer mesh in its energy", "charge": 0, "stable_for_fermi_levels_eV": [0.62, 2.24], "net_spin_μB": 0, "structure": "One S lies on a 4-fold site of P, with 3 Ga at 2.36 to 2.37 Å. One H lies between the sites, with 1 Ga at 1.63 Å. Those two atoms are 4.80 Å apart.", "energy_eV": {"HSE06": -161.258}, "of_which_Kumagai_Oba_correction_eV": 0, "nearest_atoms": ["S 1.39 1.39 1.39", "H -1.39 -1.39 -1.39", "Ga -0.45 -0.45 -0.45", "Ga -2.72 -2.72 0.02", "Ga -2.72 0.02 -2.72", "Ga 0.02 -2.72 -2.72", "Ga 2.75 0.03 2.76", "Ga 0.03 2.75 2.76", "Ga 2.76 2.76 0.03", "P -4.09 -1.35 -1.35", "P -1.35 -4.09 -1.35", "P -1.35 -1.35 -4.09", "P -1.39 1.46 -1.39", "P 1.46 -1.39 -1.39", "P -1.39 -1.39 1.46"], "next_state_found": {"method": "HSE06, with r²SCAN's change to the finer mesh in its energy", "higher_by_eV": {"HSE06": 0.27}, "net_spin_μB": 0, "structure": "One S lies on a 4-fold site of P, with 4 Ga at 2.36 to 2.49 Å and 1 H at 2.56 Å. One H lies between the sites, with 2 Ga at 1.80 to 1.87 Å. Those two atoms are 2.56 Å apart."}}], "search": {"charges_tried": [-2, -1, 0, 1, 2, 3, 4], "r2SCAN_relaxations_in_the_small_cell": 393, "r2SCAN_relaxations_in_the_main_cell": 28, "HSE06_relaxations": 12}, "host_crystal": {"lattice": "relaxed in r²SCAN", "primitive_cell_Å": ["2.7255 -2.7255 0.0000", "-2.7255 0.0000 -2.7255", "2.7255 2.7255 0.0000"], "atoms_Å": ["Ga 0.0000 0.0000 0.0000", "P 1.3628 -1.3628 -1.3627"], "static_permittivity_in_r2SCAN_xx_yy_zz": [11.4, 11.4, 11.4], "supercells": {"small": {"atoms": 64, "nearest_image_Å": 10.9}, "main": {"atoms": 216, "nearest_image_Å": 16.4, "matrix": [[-3, -6, -3], [-3, 0, 3], [-3, 0, -3]], "k_point": [0.23, -0.23, -0.25]}, "large": {"atoms": 512, "nearest_image_Å": 21.8}}}, "run_times": ["search of many r²SCAN relaxations, four at a time, in the small cell, 11 runs (64 to 65 atoms): 739 to 1,539 s each on 16 vCPUs (AMD EPYC).", "r²SCAN relaxation, in the main cell, 29 runs: 4 to 16 s each on one H100.", "HSE06 band edges, in the primitive cell (2 atoms): 6 s on 32 vCPUs (AMD EPYC).", "r²SCAN band edges, in the primitive cell, 2 runs (2 atoms): 5 to 24 s each on 32 vCPUs (AMD EPYC).", "HSE06 relaxation, in the main cell, 13 runs: 10 to 48 s each on one H100.", "r²SCAN single point, in the main cell on 2×2×2 k-points, 18 runs: 7 to 13 s each on one H100.", "r²SCAN single point, in the main cell, 7 runs: 4 to 6 s each on one H100.", "r²SCAN relaxation, in the large cell, 3 runs: 11 to 15 s each on one H100."]}